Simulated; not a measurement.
{"formula": "Bi2CuSbO6", "space_group": "P2_1/c", "property": "point defect", "of": {"defect": "Bi vacancy"}, "method": {"name": "r²SCAN supercell at one k-point, searched from several starting structures in PBEsol, corrected for its size, and set against HSE06's band edges", "program": "VASP 6.6.1, with our DFT code for the band edges and the permittivity, and pydefect 0.10.1 for the correction", "known_error": "This sort of defect wasn't checked systematically, but donors' levels deeper than 0.1 eV were 0.4 eV from measured ones on average, and anion vacancies' 0.6 eV, and localised holes were up to 0.8 eV too deep; formation energies were 0.5 eV off for Schottky and Frenkel pairs, nearly all in halides, and a like calculation of neutral oxygen vacancies was 0.8 eV off."}, "notes": ["Charges from +1 to −3 were calculated, in a supercell of 80 atoms whose images lie 11.1 Å apart. There, at one mean-value k-point, away from Γ, VASP relaxed 37 defect structures with PBEsol, and then, with r²SCAN, the best at each charge that the defect held. A relaxation stops, often at its first step in the second functional, once it is predicted to gain under 4 meV more in the first or 8 meV in the second, and that gain is counted. One that runs out of steps may have up to 50 meV left. The size correction (after Kumagai and Oba) uses a static permittivity of 26 to 196 by axis.", "In such a compound of Bi, HSE06's gap may be too wide as well as too narrow, and the levels' depths err with it. The edges' error also passes into the formation energies of charged states, and of those with a shallow or localised carrier.", "The remaining notes are on the crystal's structure and ground state.", "r²SCAN binds monovalent Cu in oxides too weakly against divalent Cu and the metal, by about 0.1 eV for each Cu atom in our test against measurement. So it makes Cu₂O unstable against CuO and Cu, though the real one is stable.", "r²SCAN puts Cu's and Ag's filled d levels too high, so such a compound's gap is typically 0.8 to 1.5 eV too narrow, and can close.", "With spin–orbit coupling a gap in r²SCAN is usually too narrow, so it needn't be nearer the real one than the gap without."], "caution": "Some of these results are doubtful; see the notes after them.", "values": {"host_band_gap_eV": 2.88, "stable_charges": [-1, -2, -3], "further_charges_may_be_stable": true, "transition_levels": [{"charges": "-1/-2", "above_valence_band_eV": null, "below_conduction_band_eV": null}, {"charges": "-2/-3", "above_valence_band_eV": 1.73, "below_conduction_band_eV": 1.14, "kind": "hole localised at the defect"}], "formation_energy_with_fermi_level_at_valence_band_top_eV": {"-1": null, "-2": 2.93, "-3": 4.66}, "formation_energy_with_fermi_level_in_mid_gap_eV": 0.05, "growth_for_these_energies": {"favours_the_defect": "most", "chemical_potentials_from_elements_at_0_K_eV": {"Bi": -0.98}, "in_equilibrium_with": ["the phases into which the crystal would decompose, in its place", "elemental Cu", "solid Bi₂CuO₄ from the Materials Project", "solid CuO from the Materials Project"]}, "opposite_growth": {"chemical_potentials_from_elements_at_0_K_eV": {"Bi": -0.92}, "in_equilibrium_with": ["the phases into which the crystal would decompose, in its place", "elemental Cu", "solid Bi₂CuO₄ from the Materials Project", "solid BiSbO₄ from the Materials Project", "solid Bi₃SbO₇ from the Materials Project"], "adds_to_formation_energy_eV": 0.07}, "unpaired_electrons": {"-2": 1, "-3": 0}, "capture_of_a_carrier": {"charge_before": -2, "captures": "electron", "zero_phonon_line_eV": 1.14, "relaxation_energy_eV": 0.25, "mean_phonon_energy_meV": 69, "huang_rhys_factor": null, "classical_barrier_to_nonradiative_capture_eV": 0.78, "emission_peak_if_radiative_eV": 0.89, "emission_width_at_300_K_eV": 0.33}}, "structure": {"cell": {"a": 5.828, "b": 6.482, "c": 9.003, "beta": 126.53}, "sites": [["Bi", "4e", 0.257, 0.0576, 0.756], ["Cu", "2a", 0, 0, 0], ["Sb", "2d", 0.5, 0, 0.5], ["O", "4e", 0.1549, 0.1194, 0.4582], ["O", "4e", 0.3316, 0.7179, 0.4405], ["O", "4e", 0.362, 0.0478, 0.2347]], "relaxed_in": "r²SCAN", "starting_structure": "a calculated one from the Alexandria database"}, "ground_state": {"method": "r²SCAN", "program": "our DFT code", "energy_above_hull_meV_per_atom": 99, "magnetic_order": "none"}, "notes_on_the_results": {"notes": ["Aligned by the mean electrostatic potential, HSE06's valence-band top lies 0.93 eV below r²SCAN's, and its conduction-band bottom 0.17 eV above r²SCAN's, whose gap is 1.78 eV with the supercell's settings. These values leave out spin–orbit coupling, which narrows the ground state's gap by 0.37 eV. Unless it is said below, a deep level stays put while those edges move, so its depth changes by that edge's shift.", "The level (−1/−2) isn't given: a further hole may well be held like the one before it, but this method can't show how deeply. At the level (−2/−3) the hole is localised on a single Cu (one with 4 O neighbours). Its energy is taken from the orbital that it empties, in the distorted cell with that orbital filled, since r²SCAN would spread it out, and moves with the valence-band top from r²SCAN to HSE06. It isn't known whether the defect can turn positive.", "At a charge of −3, its 6 nearest O (at first 2.28 to 2.66 Å away) move by up to 0.4 Å outwards. At a charge of −2 the defect has the localised hole. 80% of its orbital is on one Cu. The Cu's 4 bonds to O, of 1.98 to 2.28 Å, change by between −0.18 and +1.45 Å. The Cu moves 1.45 Å relative to those neighbours.", "These energies put the crystal 99 meV per atom above its competing phases of other formulas, so it is taken as level with them, which narrows the chemical potentials' range or fixes them.", "At a charge of −2 the defect can capture an electron from the conduction-band bottom, which frees 1.14 eV. The atoms then move, by 13.8 amu^½ Å in mass-weighted distance, and give 0.25 eV to phonons, so the emission peaks at 0.89 eV. Of that relaxation, 0.16 eV is the correction for the cell's size, mostly for the ions' polarisation beyond it. The motion and its forces are only those within the cell. By the forces that set off that motion, the phonons' mean energy is 69 meV, and so the Huang–Rhys factor is 3.7. That makes the band 0.31 eV wide at half its height in the cold, and 0.33 eV at 300 K. The two states' parabolas cross 0.78 eV up, which is the classical barrier to capture without light. Any error in HSE06's gap passes into these energies. Stiff modes rule the phonons' mean energy, and far softer ones the atoms' motion, so that Huang–Rhys factor can't be trusted. The electron is taken from its band's edge, though by this method it first traps itself in this crystal, by 0.39 eV, which would lower the zero-phonon line by as much. In our tests in GaN, this method's emission peaks were 0.15 to 0.9 eV too low.", "At a charge of +1 and −1 at least one starting structure didn't settle, or rearranged the whole cell, and is left out. At a charge of −1 or above, the vacancy's holes can bond the anions around it in many ways. So further starting structures brought those anions together, or moved one towards the empty site. The most promising new structures, if any, were also relaxed in r²SCAN, and count where it finds them clearly lower. A still lower one isn't ruled out.", "These further numbers aren't settled. A state at a charge of −1 isn't counted, since this method can't put a further, loosely held hole on the same footing as the trapped first one. If it is counted, then by r²SCAN's own states, at −1, −2 and −3, without the trapped one, (−1/−3) lies 1.24 eV above the valence-band top, and the metastable (−1/−2) lies 0.70 eV below the conduction-band bottom. A carrier in a wide orbital is counted from its band edge there, and moves with it from r²SCAN to HSE06. The energy of so spread a hole depends on the cell. At its one k-point, the perfect crystal's highest filled level lies 0.00 eV below the valence-band top.", "With the Fermi level at the conduction-band bottom, Sb on Bi's site and a distant vacancy of Sb together cost 3.2 eV less, so there this vacancy may turn into such a pair. By this method a hole also traps itself in the perfect crystal, by 0.51 eV, so no more than the rest of its depth binds it to the defect. Whether a charge more positive than −1 is stable isn't known, since that turns on an energy that this method can't give.", "These numbers aren't settled, and are only for information. With the Fermi level at the valence-band top, the formation energy came out at 2.81 eV or less at a charge of 0 and 2.84 eV or less at −1. A bound isn't a run's energy, but that of the next charge with a weakly bound carrier added.", "O₂ is taken as no richer than at 1000 K and 1 bar, and all else is at 0 K. With the Fermi level less than 1.41 eV below the conduction-band bottom its energy is below zero, so it would form until it had pushed the Fermi level back. No growth is in equilibrium with so unstable a crystal. Its own atoms' chemical potentials are on average 0.10 eV higher than those that are used, and one element's may be many times that, which would shift the formation energies, but not the levels."]}, "run_times": {"this_property": ["Our DFT code, r²SCAN single point (20 atoms, 36 k-points): 15 s on 4 vCPUs (AMD EPYC).", "Our DFT code, HSE06 single point with band energies (20 atoms, 36 k-points, bands at 4 k-points): 81 s on 16 vCPUs (AMD EPYC).", "Our DFT code, r²SCAN single point with band energies (20 atoms, 80 k-points, bands at 4 k-points): 35 s on 4 vCPUs (Intel Xeon).", "Our DFT code, r²SCAN DFPT Γ-point phonons, permittivity and Born charges with their ground state (20 atoms, 54 k-points, further k-points of its own for the field's response): 2.1 min on 16 vCPUs (Intel Xeon).", "Our DFT code, r²SCAN DFPT Γ-point phonons with their ground state (20 atoms, 224 k-points): 2.3 min on 16 vCPUs (AMD EPYC).", "pydefect, finite-size charge corrections, 44 runs: 2 to 8 s each on 4 vCPUs, summing to 2.2 min.", "Its runs, timed or not, include those on the perfect crystal, and any on an element, but not those behind its hull of competing phases."]}}